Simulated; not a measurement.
{"formula": "CsNBr", "space_group": "P-3m1", "property": "band gap", "method": {"name": "HSE06, without phonons or spin–orbit coupling, but for the values that name the coupling", "program": "dft"}, "notes": ["HSE06's band edges were sought on its k-mesh, at points where the ground state's bands lie at or near their edges, and where its own levels pointed to a narrower gap. So a place that symmetry doesn't fix is usually taken from those bands, and is only rough.", "The change that spin–orbit coupling makes to the gap is from HSE06 made self-consistent with it.", "Coordinates of k are in the reciprocal axes of the conventional cell."], "values": {"band_gap_eV": 5.35, "gap_type": "indirect", "valence_top_at": "Γ", "conduction_bottom_at": "near k = (0.16, 0.16, 0.5)", "least_direct_gap_eV": 5.45, "least_direct_gap_at": "near k = (0.14, 0.14, 0)", "band_gap_with_spin_orbit_eV": 5.2, "valence_top_with_spin_orbit_at": "K", "least_direct_gap_with_spin_orbit_eV": 5.33}, "structure": {"cell": {"a": 6.145, "c": 7.174}, "sites": [["Cs", "2d", "1/3", "2/3", 0.2446], ["N", "2c", 0, 0, 0.4237], ["Br", "2d", "1/3", "2/3", 0.7446]], "relaxed_in": "r²SCAN+rVV10", "starting_structure": "a calculated one from the Open Quantum Materials Database"}, "ground_state": {"method": "r²SCAN+rVV10", "program": "dft", "energy_above_hull_meV_per_atom": 61, "band_gap_eV": 4.21, "magnetic_order": "none"}, "notes_on_the_results": {"notes": ["The remaining notes are on the crystal's structure and ground state.", "The crystal's relaxation began in space group C2/m with 6 atoms in the primitive cell, and ended within 0.03 Å of the higher symmetry of space group P-3m1."], "on_the_method": {"known_error": "In our tests on ten ionic halides to which it gave 4 to 6 eV, HSE06 was 1.1 to 2.6 eV narrower than the measured band gap."}}, "run_times": {"this_property": ["HSE06 single point with band energies (6 atoms, 3×3×3 k-mesh, bands at 10 k-points): 20 s on 16 vCPUs (Intel Xeon).", "r²SCAN+SOC single point with band energies (6 atoms, 36 k-points, with a search for the band edges over many further k-points): 16 s on 16 vCPUs (Intel Xeon).", "HSE06+SOC single point with band energies (6 atoms, 3×3×3 k-mesh, bands at 3 k-points): 89 s on 16 vCPUs (Intel Xeon).", "r²SCAN single point, 2 runs (6 atoms): 8 s (48 k-points) and 16 s (180 k-points) on 4 vCPUs (Intel Xeon).", "r²SCAN single point with band energies, 2 runs (6 atoms, 48 k-points): 15 s (bands at 66 k-points) and 22 s (bands at 91 k-points) on 4 vCPUs (Intel Xeon).", "Together these used 37 vCPU-minutes."]}}